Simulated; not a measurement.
{"formula": "HfZrCo2Zn", "space_group": "Imm2", "property": "magnetic moments under pressure", "method": {"name": "r²SCAN, from cells of slightly less and more volume with the shape and atoms relaxed, at 0 K", "program": "dft", "known_error": "In our tests of r²SCAN on three strongly magnetic metals, the net moment's fall with pressure was within 12% of the measured one in two of them, but three times too small in YFe₂, and in 29 crystals whose d ln m/d ln V was 1 or more, another meta-GGA found no magnetic order in half, and typically differed by a factor of two in the rest."}, "notes": ["The values leave out spin–orbit coupling.", "The remaining notes are on the crystal's structure and ground state.", "r²SCAN puts the magnetic metals Cr, Fe and Co too low in energy beside many of their compounds, so one that has been made can seem unstable, most of all where that element is among its competing phases.", "r²SCAN can give a metal moments that are too large, or that the real one lacks, and can choose the wrong order."], "structure": {"cell": {"a": 4.106, "b": 5.122, "c": 7.432}, "sites": [["Hf", "2a", 0, 0, 0], ["Zr", "2a", 0, 0, 0.417], ["Co", "4d", 0, 0.2823, 0.7066], ["Zn", "2b", 0, 0.5, 0.2084]], "relaxed_in": "r²SCAN", "starting_structure": "a calculated one from the Open Quantum Materials Database"}, "values": {"log_moment_slope_with_log_volume": 2.43, "hydrostatic_bulk_modulus_GPa": 147}, "ground_state": {"method": "r²SCAN", "program": "dft", "energy_above_hull_meV_per_atom": 72, "magnetic_order": "antiferromagnetic"}, "notes_on_the_results": {"notes": ["With 2% less and more volume (steps of 0.02 in ln V), and the shape and atoms relaxed, in the same magnetic order, the pressure changes by +3.08 and −2.82 GPa, which is a bulk modulus of 147 GPa. Each 1% of volume changes a by 0.35%, b by 0.32% and c by 0.33%.", "The integral of the spin density's size, which is 0.46 μB per atom, changes by −4.75% when squeezed and by +4.96% when stretched, so d ln m/d ln V is 2.43."]}, "run_times": {"this_property": ["r²SCAN relaxation in a fixed cell, 8 runs (10 atoms, 540 k-points, spin-polarised): from 23 s (1 step) to 46 s (4 steps) on 16 vCPUs (AMD EPYC), summing to 4.3 min."]}}